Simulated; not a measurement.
{"formula": "CoIn2Te4", "space_group": "I-42m", "property": "relaxed structure and formation energy", "method": {"name": "r²SCAN+rVV10", "program": "dft"}, "notes": ["A learned potential took the relaxation's first steps, and DFT finished it. No distortion of lower symmetry was looked for, except any that an order of spins or orbitals brings, so the crystal may be unstable against one.", "The values with spin–orbit coupling rest on a further run, with no atom moved and the spins started along c. All the others leave it out.", "The hull is built from a list of measured and predicted phases of these elements, in the same method. Most of those were relaxed by a learned potential and then loosely by DFT, which in a few left the potential's cell as it was.", "In our tests the cohesive energies of 22 transition metals missed by 0.4 eV per atom on average, and a compound carries its elements' errors in proportion.", "The formation energy is relative to ferromagnetic fcc Co (lower in r²SCAN+rVV10 than its usual form), fcc In and trigonal Te.", "Its gap is called direct or indirect in the zone of the magnetic cell, which is twice as large as the crystal's primitive cell and folds its bands.", "Without a U, the gap in r²SCAN+rVV10 of a compound with moments on an open d shell can be several times too narrow.", "r²SCAN+rVV10 can choose the wrong magnetic order, or give one to a crystal that really has none.", "r²SCAN puts the magnetic metals Cr, Fe and Co too low in energy beside many of their compounds, so this crystal's energy above the hull may be too high."], "caution": "Some of these results are doubtful; see the notes after them.", "structure": {"cell": {"a": 6.189, "c": 12.114}, "sites": [["Co", "2a", 0, 0, 0], ["In", "4d", 0, 0.5, 0.25], ["Te", "8i", 0.2417, 0.2417, 0.3949]], "relaxed_in": "r²SCAN+rVV10", "before_relaxation": {"source": "a calculated one from the Alexandria database", "space_group": "I-42m", "cell": {"a": 6.295, "c": 12.181}, "sites": [["Co", "2a", 0, 0, 0], ["In", "4d", 0, 0.5, 0.25], ["Te", "8i", 0.2484, 0.2484, 0.3969]]}}, "values": {"formation_energy_eV_per_atom": -0.298, "energy_above_hull_meV_per_atom": 43, "cohesive_energy_eV_per_atom": 3.2, "band_gap_eV": 0.89, "gap_is_direct": false, "least_direct_gap_eV": 1.03, "density_g_per_cm3": 5.72, "volume_Å3_per_atom": 33.14, "magnetic_order": "antiferromagnetic", "kind_of_order_is_decided_in_this_method": true, "net_moment_μB_per_formula_unit": 0.0, "formation_energy_with_spin_orbit_eV_per_atom": -0.293, "band_gap_with_spin_orbit_eV": 0.81, "dimensions_of_bonding": 3, "is_polar": false, "nearest_neighbours_Å": {"Co–Te": 2.59, "In–Te": 2.81}, "neighbours": {"Co": "4 Te at 2.59 Å [CoTe₄ tetrahedron, angles 104 to 121°]", "In": "4 Te at 2.81 Å [InTe₄ tetrahedron, angles 103 to 113°]", "Te": "1 Co at 2.59 Å and 2 In at 2.81 Å"}, "lowest_mixture_of_other_formulas": [{"formula": "In7Te10", "space_group": "R32", "share_of_atoms": 0.694, "formation_energy_eV_per_atom": -0.424, "structure_is_from": "the Materials Project"}, {"formula": "CoTe2", "space_group": "Pnnm", "share_of_atoms": 0.245, "formation_energy_eV_per_atom": -0.192, "structure_is_from": "the Materials Project"}, {"formula": "Co", "share_of_atoms": 0.061}], "energy_above_that_mixture_meV_per_atom": 43}, "notes_on_the_results": {"notes": ["Through its 4 Te, Co shares corners with 8 In. Through its 4 Te, In shares corners with 4 Co and 4 In (In–Te–In 102°).", "Another structure of this formula, one built by analogy with a form of MnIn₂Te₄, in space group I-4, lies 5 meV per atom below the crystal, which counts as a tie, and has nearly the same volume.", "The relaxed crystal is itself among the listed phases, one built by analogy with a form of MnIn₂Te₄."], "on_the_method": {"known_error": "On compounds with a large volume per atom in our tests, it missed measured formation enthalpies by 0.06 eV per atom and volumes by 1.7% on average. Its competing phases and elements may have used any of our builds. Put on one zero, their energies agreed within 0.13 meV per atom in nine of ten, but about one magnetic run in fifty ended in another state."}}, "run_times": {"relaxation_and_ground_state": ["The learned potential PET-OMat, first guess at the structure, which DFT may not use (7 atoms): 9 s on 4 vCPUs (AMD EPYC).", "r²SCAN+rVV10 single point, 8 runs: from 8 s (7 atoms, 75 k-points, light settings) to 34 s (7 atoms, 6×6×6 k-mesh, spin-polarised) on 4 vCPUs (AMD EPYC), summing to 2.6 min.", "r²SCAN+rVV10 single point, 3 runs (14 atoms, spin-polarised): from 11 s (64 k-points, light settings) to 22 s (108 k-points) on 16 vCPUs (AMD EPYC), summing to 45 s.", "r²SCAN+rVV10 relaxation (7 atoms, 75 k-points, spin-polarised, 6 steps): 13 s on 16 vCPUs (AMD EPYC).", "r²SCAN+rVV10 single point with band energies, 4 runs (14 atoms, spin-polarised): from 14 s (30 k-points, bands at 9 k-points) to 71 s (108 k-points, bands at 103 k-points) on 16 vCPUs (AMD EPYC), summing to 3.0 min.", "r²SCAN+rVV10+SOC single point with band energies (14 atoms, 30 k-points, bands at 9 k-points): 35 s on 16 vCPUs (AMD EPYC).", "Together these used 83 vCPU-minutes."]}}